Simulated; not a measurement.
{"material": "CaSi₂ on AlGaN₂(10-10)", "family": "contacts to nitride semiconductors", "design": {"semiconductor": "AlGaN2", "face": "(10-10)", "contact": "CaSi2"}, "name": "CaSi₂ on AlGaN₂(10-10)", "semiconductor": "AlGaN2", "semiconductor_face": "(10-10)", "contact": "CaSi2", "contact_structure": "CaSi₂ type", "contact_space_group": "R-3m", "spin": "none, so any magnetic order is left out", "terminating_element": null, "segregated_element": null, "method": "Periodic cells of alternating semiconductor and contact, each with two interfaces and its own orientation of the contact, which takes the strain. The learned potential PET-MAD chose each cell's endings and arrangement. Our DFT code then relaxed all but the semiconductor's middle in r²SCAN (PAW, 480 eV). A barrier joins r²SCAN's Fermi level to the bulk's HSE06 band edges through the electrostatic potential in that middle, with spin–orbit coupling in the valence edge. It is the named face's, and the interface energy is the mean of that face's and the opposite one's. The interface energy is against the bulk semiconductor and the strained contact, whose strain energy is the learned potential's, at the chemical potentials given, which are in the middle of any range that is left free, and against the pure element for any added atoms. That with no reservoir has each cell at the potentials that favour it least, of those that the two crystals allow with the difference between the two mixed elements held as given. A relaxation has settled once its forces are under 0.12 eV/Å and the next step promises under 0.03 eV, or once they are under 0.35 eV/Å and two steps have gained under 0.03 eV.", "check_against_measurements": {"summary": "This method failed its comparison with measurements on such contacts. Against published electron barriers of 13 contacts on GaN and AlN, it was 1.16 eV off (root mean square), though studies of n-type and p-type layers differ by more than that among themselves. Within one study, the difference between two contacts was 1.00 eV off, which is worse than the 0.42 eV of predicting none. AlGaN₂, BN, most compounds and interface energies are unchecked. That comparison came before the search was made to favour stoichiometric faces, and a rerun of most of its cases was still worse than predicting none. The calculated gaps of GaN and AlN are 3.15 and 5.61 eV, against a measured 3.43 (Liu et al., MRS Proceedings) and 6.02 (Physical Review B 82, 075208, 2010). So these values are this method's, and aren't known to be a real contact's.", "properties": {}}, "notes": ["with one cell, the barrier is that of the arrangement found, and another search could give a different one", "this face is nonpolar, but the ordered crystal's two sides differ, so the barrier is one side's, and is rough, as the potential's slope in the semiconductor's middle is followed in a straight line to the face", "every interface is clean and at 0 K; the search lets the outer 3 to 4 Å of each crystal mix, which for a reactive metal can take up most or all of the contact, as that may be only 11 Å thick", "the search is short and can miss the lowest arrangement, and the barriers have no image lowering or band bending", "the k-mesh is shifted to leave out the zone's centre, so states at a band's very edge aren't sampled; a negative barrier means that the Fermi level lies in the band, and its size is rough", "VASP supplied the band edges' small steps from the k-mesh to the true extrema, and the spin–orbit shift", "the two mixed elements' chemical potentials differ as the energies of formation of AlN and GaN do, or as nearly as the contact allows", "in choosing the cells, any more or less N than a stoichiometric face has was priced at whichever end of the semiconductor's range of chemical potentials favours it least", "AlGaN₂ is an ordered crystal, which stands for the alloy with equal parts"], "electron_barrier_eV": 1.36, "hole_barrier_eV": 2.82, "hse06_band_gap_eV": 4.18, "interface_energy_J_per_m2": 0.66, "interface_energy_with_no_reservoir_J_per_m2": 1.15, "values_are": "means over the cells", "cells_without_a_result": 0, "barrier_standard_error_eV": 0.27, "barrier_standard_error_is": "from the 0.27 eV by which such a contact's cells usually scatter", "chemical_potentials_against_the_elements_eV": {"Al": -2.6, "Ga": -0.65, "N": -0.65, "Ca": -0.65, "Si": -0.32}, "cells": [{"contact_face": "(0001)", "contact_strains_percent": [5.4, -6.1], "area_angstrom2": 64.1, "formula": "Al35Ca19Ga36N73Si30", "electron_barrier_eV": 1.36, "hole_barrier_eV": 2.82, "interface_energy_J_per_m2": 0.66, "rough_electron_barrier_at_the_opposite_face_eV": 1.3, "k_mesh": [4, 4, 1], "largest_force_eV_per_angstrom": 0.099, "relaxation_settled": true, "thickest_mixed_layer_angstrom": 1.2, "contact_atoms": 49, "contact_atoms_over_3.6_angstrom_from_the_semiconductors": 33, "structure_from_the_learned_potential": {"lattice_angstrom": [[-6.291, 0.0, 0.0], [-3.145, -10.195, 0.0], [-3.949, -4.329, 41.278]], "species": ["Si", "Si", "Si", "Si", "Si", "Si", "Si", "Si", "Si", "Si", "Ca", "Ca", "Ca", "Ca", "N", "Ca", "N", "N", "N", "N", "Al", "Al", "Al", "N", "Ga", "Ga", "Ga", "N", "Ga", "N", "N", "Al", "Al", "N", "N", "N", "N", "Al", "Al", "N", "N", "N", "N", "Ga", "Ga", "Ga", "Ga", "Al", "N", "Al", "N", "Al", "N", "Al", "N", "Ga", "N", "Ga", "N", "Ga", "N", "Ga", "N", "Al", "N", "Al", "N", "Al", "N", "Al", "N", "Ga", "N", "Ga", "N", "Ga", "N", "Ga", "N", "Al", "N", "Al", "N", "Al", "N", "Al", "N", "Ga", "N", "Ga", "N", "Ga", "N", "Ga", "N", "Al", "N", "Al", "N", "Al", "N", "Al", "N", "Ga", "N", "Ga", "N", "Ga", "N", "Ga", "N", "Al", "N", "Al", "N", "Al", "N", "Al", "N", "Ga", "N", "Ga", "N", "Ga", "N", "Ga", "N", "Al", "Al", "Al", "Al", "N", "N", "N", "N", "N", "N", "N", "N", "Ga", "Ga", "Ga", "Ga", "Al", "Al", "Al", "Al", "N", "N", "N", "N", "N", "N", "N", "N", "Ga", "Ga", "Ga", "Ga", "Ca", "Ca", "Ca", "Ca", "Si", "Si", "Si", "Si", "Si", "Si", "Si", "Si", "Si", "Si", "Ca", "Ca", "Ca", "Ca", "Ca", "Si", "Si", "Si", "Si", "Si", "Si", "Si", "Si", "Si", "Si", "Ca", "Ca", "Ca", "Ca", "Ca"], "cartesian_positions_angstrom": [[-3.876, -9.998, -16.163], [-6.845, -3.78, -16.1], [-3.663, -6.008, -16.099], [-6.741, -7.969, -15.929], [-3.555, -1.799, -15.936], [-5.839, -1.707, -15.451], [-2.719, -8.107, -15.362], [-5.824, -5.751, -15.294], [-2.714, -4.025, -15.235], [-5.832, -9.954, -14.857], [-7.962, -6.369, -13.37], [-1.672, -2.119, -13.351], [-4.866, -7.559, -13.272], [-4.763, -3.176, -13.224], [-5.502, -9.906, -13.176], [-9.398, -10.07, -11.991], [-6.319, -2.397, -11.631], [-3.182, -2.001, -11.498], [-3.164, -7.026, -11.496], [-6.311, -6.874, -11.474], [-3.026, -0.064, -11.413], [-6.299, -5.083, -11.031], [-3.188, -5.278, -10.955], [-7.702, -9.615, -10.528], [-7.819, -7.714, -10.506], [-1.601, -2.575, -10.473], [-4.743, -2.486, -10.455], [-4.736, -9.596, -10.421], [-4.758, -7.699, -10.406], [-1.631, -4.558, -10.353], [-4.706, -4.504, -10.345], [-4.69, 0.032, -8.702], [-1.558, 0.01, -8.657], [-1.575, -1.899, -8.682], [-7.866, -7.008, -8.677], [-4.73, -1.875, -8.663], [-4.721, -6.973, -8.634], [-7.874, -5.13, -8.509], [-4.726, -5.099, -8.498], [-3.124, -9.626, -7.749], [-6.281, -9.629, -7.722], [-6.304, -4.506, -7.692], [-3.15, -4.507, -7.683], [-3.148, -2.529, -7.727], [-6.299, -2.526, -7.724], [-3.139, -7.679, -7.721], [-6.298, -7.681, -7.713], [-3.145, -5.094, -5.865], [-3.144, -6.986, -5.923], [-6.292, -5.093, -5.866], [-6.293, -6.982, -5.92], [-3.139, -10.183, -5.908], [-6.293, -1.885, -5.918], [-6.291, -10.187, -5.899], [-3.146, -1.888, -5.919], [-4.718, -7.645, -4.994], [-4.718, -9.611, -4.994], [-7.864, -7.645, -4.994], [-7.864, -9.611, -4.994], [-1.573, -2.548, -4.994], [-1.573, -4.514, -4.994], [-4.718, -2.548, -4.994], [-4.718, -4.514, -4.994], [-1.573, -5.086, -3.178], [-7.864, -6.978, -3.178], [-4.718, -5.086, -3.178], [-4.718, -6.978, -3.178], [-7.864, -10.184, -3.178], [-4.718, -1.881, -3.178], [-4.718, -10.184, -3.178], [-1.573, -1.881, -3.178], [-3.145, -7.645, -2.27], [-3.145, -9.611, -2.27], [-6.291, -7.645, -2.27], [-6.291, -9.611, -2.27], [-6.291, -2.548, -2.27], [-6.291, -4.514, -2.27], [-3.145, -2.548, -2.27], [-3.145, -4.514, -2.27], [-6.291, -5.086, -0.454], [-6.291, -6.978, -0.454], [-3.145, -5.086, -0.454], [-3.145, -6.978, -0.454], [-6.291, -10.184, -0.454], [-3.145, -1.881, -0.454], [-3.145, -10.184, -0.454], [-6.291, -1.881, -0.454], [-7.864, -7.645, 0.454], [-7.864, -9.611, 0.454], [-4.718, -7.645, 0.454], [-4.718, -9.611, 0.454], [-4.718, -2.548, 0.454], [-4.718, -4.514, 0.454], [-1.573, -2.548, 0.454], [-1.573, -4.514, 0.454], [-4.718, -5.086, 2.27], [-4.718, -6.978, 2.27], [-1.573, -5.086, 2.27], [-7.864, -6.978, 2.27], [-4.718, -10.184, 2.27], [-1.573, -1.881, 2.27], [-7.864, -10.184, 2.27], [-4.718, -1.881, 2.27], [-6.291, -7.645, 3.178], [-6.291, -9.611, 3.178], [-3.145, -7.645, 3.178], [-3.145, -9.611, 3.178], [-3.145, -2.548, 3.178], [-3.145, -4.514, 3.178], [-6.291, -2.548, 3.178], [-6.291, -4.514, 3.178], [-3.145, -5.086, 4.994], [-3.145, -6.978, 4.994], [-6.291, -5.086, 4.994], [-6.291, -6.978, 4.994], [-3.145, -10.184, 4.994], [-6.291, -1.881, 4.994], [-6.291, -10.184, 4.994], [-3.145, -1.881, 4.994], [-4.717, -7.641, 5.897], [-4.718, -9.606, 5.894], [-7.864, -7.641, 5.898], [-7.865, -9.606, 5.893], [-1.573, -2.546, 5.899], [-1.573, -4.51, 5.907], [-4.718, -2.546, 5.898], [-4.719, -4.51, 5.907], [-4.721, 0.012, 7.682], [-1.569, 0.012, 7.682], [-4.719, -5.086, 7.705], [-7.86, -5.085, 7.705], [-4.714, -6.978, 7.738], [-7.867, -6.978, 7.739], [-4.718, -1.884, 7.742], [-1.572, -1.884, 7.743], [-6.291, -9.605, 8.57], [-3.146, -9.608, 8.584], [-3.146, -4.508, 8.613], [-6.29, -4.516, 8.624], [-6.29, -7.642, 8.622], [-3.145, -7.646, 8.639], [-3.146, -2.55, 8.637], [-6.289, -2.56, 8.636], [-3.145, 0.01, 10.334], [-6.29, -0.011, 10.355], [-3.144, -5.062, 10.397], [-6.289, -5.075, 10.424], [-6.288, -6.976, 10.48], [-6.288, -1.9, 10.497], [-3.145, -6.968, 10.515], [-3.147, -1.883, 10.515], [-4.716, -9.633, 11.275], [-7.868, -9.634, 11.275], [-1.576, -4.513, 11.371], [-4.714, -4.513, 11.377], [-7.848, -7.673, 11.379], [-4.732, -7.676, 11.381], [-1.572, -2.555, 11.41], [-4.717, -2.554, 11.422], [-6.297, -9.97, 13.132], [-3.149, -9.605, 13.194], [-3.147, -5.055, 13.238], [-6.288, -4.65, 13.368], [-7.478, -7.229, 13.867], [-5.113, -7.244, 13.895], [-1.217, -2.066, 13.949], [-5.087, -2.07, 14.01], [-1.994, -3.58, 15.656], [-4.303, -3.653, 15.673], [-8.246, -8.464, 15.687], [-4.354, -8.502, 15.717], [-1.933, -0.653, 15.768], [-4.364, -0.579, 15.788], [-3.19, -2.098, 18.041], [-0.047, 0.025, 17.986], [-6.345, -8.312, 17.975], [-3.228, -6.147, 17.571], [-6.335, -4.01, 17.881], [-8.576, -8.174, 20.061], [-5.412, -6.156, 19.957], [-2.287, -4.162, 20.023], [-5.435, -2.062, 20.087], [-2.283, -0.056, 20.129], [-3.257, -2.122, 21.057], [-6.404, -0.008, 21.063], [-6.413, -8.182, 21.015], [-3.271, -6.157, 20.973], [-6.424, -4.137, 20.979], [-8.576, -8.173, 23.228], [-5.458, -6.164, 23.073], [-2.333, -4.14, 23.248], [-5.479, -2.079, 23.124], [-2.282, -0.051, 23.236]]}, "structure_relaxed_in_r2scan": {"lattice_angstrom": [[-6.291, 0.0, 0.0], [-3.145, -10.195, 0.0], [-3.954, -4.382, 41.315]], "species": ["Si", "Si", "Si", "Si", "Si", "Si", "Si", "Si", "Si", "Si", "Ca", "Ca", "Ca", "Ca", "N", "Ca", "N", "N", "N", "N", "Al", "Al", "Al", "N", "Ga", "Ga", "Ga", "N", "Ga", "N", "N", "Al", "Al", "N", "N", "N", "N", "Al", "Al", "N", "N", "N", "N", "Ga", "Ga", "Ga", "Ga", "Al", "N", "Al", "N", "Al", "N", "Al", "N", "Ga", "N", "Ga", "N", "Ga", "N", "Ga", "N", "Al", "N", "Al", "N", "Al", "N", "Al", "N", "Ga", "N", "Ga", "N", "Ga", "N", "Ga", "N", "Al", "N", "Al", "N", "Al", "N", "Al", "N", "Ga", "N", "Ga", "N", "Ga", "N", "Ga", "N", "Al", "N", "Al", "N", "Al", "N", "Al", "N", "Ga", "N", "Ga", "N", "Ga", "N", "Ga", "N", "Al", "N", "Al", "N", "Al", "N", "Al", "N", "Ga", "N", "Ga", "N", "Ga", "N", "Ga", "N", "Al", "Al", "Al", "Al", "N", "N", "N", "N", "N", "N", "N", "N", "Ga", "Ga", "Ga", "Ga", "Al", "Al", "Al", "Al", "N", "N", "N", "N", "N", "N", "N", "N", "Ga", "Ga", "Ga", "Ga", "Ca", "Ca", "Ca", "Ca", "Si", "Si", "Si", "Si", "Si", "Si", "Si", "Si", "Si", "Si", "Ca", "Ca", "Ca", "Ca", "Ca", "Si", "Si", "Si", "Si", "Si", "Si", "Si", "Si", "Si", "Si", "Ca", "Ca", "Ca", "Ca", "Ca"], "cartesian_positions_angstrom": [[-3.858, -9.955, -16.191], [-6.816, -3.728, -16.117], [-3.657, -5.983, -16.103], [-6.744, -7.939, -15.942], [-3.579, -1.729, -15.949], [-5.849, -1.64, -15.438], [-2.717, -8.079, -15.356], [-5.841, -5.712, -15.362], [-2.721, -3.948, -15.396], [-5.819, -9.904, -14.876], [-7.977, -6.34, -13.399], [-1.703, -2.126, -13.358], [-4.875, -7.51, -13.292], [-4.8, -3.23, -13.326], [-5.5, -9.881, -13.18], [-9.397, -10.046, -12.018], [-6.32, -2.378, -11.64], [-3.172, -1.966, -11.477], [-3.169, -7.006, -11.49], [-6.308, -6.862, -11.46], [-3.023, -0.034, -11.42], [-6.303, -5.047, -11.066], [-3.192, -5.19, -11.087], [-7.704, -9.594, -10.518], [-7.83, -7.681, -10.519], [-1.597, -2.569, -10.483], [-4.742, -2.488, -10.483], [-4.734, -9.571, -10.413], [-4.753, -7.664, -10.424], [-1.633, -4.542, -10.331], [-4.708, -4.492, -10.329], [-4.692, 0.038, -8.714], [-1.557, 0.023, -8.667], [-1.569, -1.887, -8.67], [-7.866, -7.007, -8.651], [-4.733, -1.868, -8.662], [-4.72, -6.972, -8.616], [-7.88, -5.124, -8.529], [-4.72, -5.092, -8.523], [-3.122, -9.619, -7.739], [-6.281, -9.623, -7.715], [-6.302, -4.504, -7.686], [-3.15, -4.5, -7.672], [-3.149, -2.525, -7.744], [-6.296, -2.529, -7.734], [-3.141, -7.674, -7.727], [-6.296, -7.678, -7.722], [-3.146, -5.091, -5.875], [-3.144, -6.984, -5.908], [-6.293, -5.091, -5.88], [-6.292, -6.982, -5.907], [-3.14, -10.183, -5.918], [-6.292, -1.886, -5.91], [-6.292, -10.187, -5.91], [-3.146, -1.889, -5.914], [-4.718, -7.645, -4.994], [-4.718, -9.611, -4.994], [-7.864, -7.645, -4.994], [-7.864, -9.611, -4.994], [-1.573, -2.548, -4.994], [-1.573, -4.514, -4.994], [-4.718, -2.548, -4.994], [-4.718, -4.514, -4.994], [-1.573, -5.086, -3.178], [-7.864, -6.978, -3.178], [-4.718, -5.086, -3.178], [-4.718, -6.978, -3.178], [-7.864, -10.184, -3.178], [-4.718, -1.881, -3.178], [-4.718, -10.184, -3.178], [-1.573, -1.881, -3.178], [-3.145, -7.645, -2.27], [-3.145, -9.611, -2.27], [-6.291, -7.645, -2.27], [-6.291, -9.611, -2.27], [-6.291, -2.548, -2.27], [-6.291, -4.514, -2.27], [-3.145, -2.548, -2.27], [-3.145, -4.514, -2.27], [-6.291, -5.086, -0.454], [-6.291, -6.978, -0.454], [-3.145, -5.086, -0.454], [-3.145, -6.978, -0.454], [-6.291, -10.184, -0.454], [-3.145, -1.881, -0.454], [-3.145, -10.184, -0.454], [-6.291, -1.881, -0.454], [-7.864, -7.645, 0.454], [-7.864, -9.611, 0.454], [-4.718, -7.645, 0.454], [-4.718, -9.611, 0.454], [-4.718, -2.548, 0.454], [-4.718, -4.514, 0.454], [-1.573, -2.548, 0.454], [-1.573, -4.514, 0.454], [-4.718, -5.086, 2.27], [-4.718, -6.978, 2.27], [-1.573, -5.086, 2.27], [-7.864, -6.978, 2.27], [-4.718, -10.184, 2.27], [-1.573, -1.881, 2.27], [-7.864, -10.184, 2.27], [-4.718, -1.881, 2.27], [-6.291, -7.645, 3.178], [-6.291, -9.611, 3.178], [-3.145, -7.645, 3.178], [-3.145, -9.611, 3.178], [-3.145, -2.548, 3.178], [-3.145, -4.514, 3.178], [-6.291, -2.548, 3.178], [-6.291, -4.514, 3.178], [-3.145, -5.086, 4.994], [-3.145, -6.978, 4.994], [-6.291, -5.086, 4.994], [-6.291, -6.978, 4.994], [-3.145, -10.184, 4.994], [-6.291, -1.881, 4.994], [-6.291, -10.184, 4.994], [-3.145, -1.881, 4.994], [-4.717, -7.641, 5.906], [-4.718, -9.603, 5.885], [-7.865, -7.641, 5.906], [-7.864, -9.603, 5.886], [-1.573, -2.546, 5.907], [-1.572, -4.507, 5.898], [-4.718, -2.546, 5.907], [-4.718, -4.507, 5.898], [-4.721, 0.018, 7.688], [-1.57, 0.017, 7.688], [-4.72, -5.082, 7.709], [-7.861, -5.082, 7.71], [-4.712, -6.976, 7.731], [-7.868, -6.976, 7.732], [-4.717, -1.879, 7.734], [-1.574, -1.88, 7.735], [-6.291, -9.594, 8.558], [-3.146, -9.596, 8.572], [-3.146, -4.497, 8.598], [-6.29, -4.507, 8.608], [-6.29, -7.632, 8.638], [-3.146, -7.638, 8.66], [-3.146, -2.542, 8.652], [-6.29, -2.554, 8.645], [-3.146, 0.029, 10.343], [-6.292, 0.004, 10.362], [-3.145, -5.049, 10.401], [-6.291, -5.062, 10.43], [-6.288, -6.959, 10.462], [-6.289, -1.883, 10.469], [-3.146, -6.953, 10.502], [-3.146, -1.865, 10.498], [-4.716, -9.617, 11.27], [-7.868, -9.621, 11.266], [-1.575, -4.489, 11.35], [-4.715, -4.491, 11.358], [-7.842, -7.652, 11.41], [-4.738, -7.649, 11.414], [-1.569, -2.529, 11.426], [-4.721, -2.528, 11.436], [-6.298, -9.911, 13.152], [-3.148, -9.58, 13.196], [-3.142, -4.994, 13.248], [-6.287, -4.623, 13.387], [-7.49, -7.182, 13.854], [-5.096, -7.197, 13.894], [-1.216, -2.058, 13.927], [-5.089, -2.056, 13.973], [-1.986, -3.555, 15.702], [-4.322, -3.616, 15.702], [-8.23, -8.444, 15.7], [-4.36, -8.494, 15.727], [-1.959, -0.668, 15.766], [-4.347, -0.599, 15.771], [-3.206, -2.106, 18.09], [-0.053, 0.006, 18.013], [-6.349, -8.33, 18.018], [-3.229, -6.191, 17.68], [-6.347, -4.024, 17.951], [-8.596, -8.178, 20.075], [-5.44, -6.157, 20.0], [-2.308, -4.17, 20.059], [-5.457, -2.066, 20.118], [-2.297, -0.073, 20.15], [-3.251, -2.138, 21.062], [-6.402, -0.02, 21.061], [-6.41, -8.203, 21.009], [-3.265, -6.173, 20.978], [-6.427, -4.145, 20.99], [-8.559, -8.184, 23.222], [-5.449, -6.186, 23.081], [-2.331, -4.148, 23.239], [-5.465, -2.076, 23.13], [-2.272, -0.067, 23.238]]}}], "notes_on_the_results": {"notes": ["the search could add or remove atoms at the chemical potentials given, as if from a reservoir, and the interface energy includes what that gained; had the two crystals been their only source, with pure elements left over or the alloy's proportions shifted, the same cells would give 1.15 J/m², or less if those elements reacted in turn"]}, "run_times": ["structure search with the learned potential PET-MAD (193 atoms): 632 s on 16 vCPUs (Intel Xeon).", "r²SCAN relaxation in our DFT code (193 atoms): 172 s on 16 vCPUs (AMD EPYC).", "r²SCAN single point in our DFT code (193 atoms): 1,071 s on 16 vCPUs (AMD EPYC)."]}